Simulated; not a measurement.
{"what": "Decomposition of Al(CH3CH(CH2)CH3)2(MeCp) in the gas", "formula": "AlC14H25", "abbreviations": {"CH3CH(CH2)CH3": "isobutyl, bound by its CH2", "MeCp": "methylcyclopentadienyl, C6H7"}, "about": "The first step by which one uncharged molecule falls into two, in the gas, which competes with atomic layer deposition. Routes of several steps, chains of radicals, reactions between molecules and those on surfaces weren't searched, and any of them can be far faster. The molecule is a precursor, a co-reactant or a possible by-product of a cycle that deposits a conductor, and may never have been made. Formulas show which atoms are joined, and no multiple bonds.", "method": {"program": "The DFT code, in Gaussian basis sets, with all electrons and scalar relativity (X2C), but for the values that are marked as in plane waves.", "search": "The learned potential OrbMol-v2 searched each species' shapes, conformers and spins. It also ranked the breaking of every bond outside a ring, and the usual eliminations, in which an atom or group moves through a ring of up to six to another that then leaves. It sought the saddles of up to six with low products. DFT followed the loss of each ligand from a metal, and what the potential found likeliest of the rest. Retro-ene steps, those that break two bonds of a ring, and most within one alkyl group weren't searched.", "structures": "The lowest few forms of each low spin, and the saddles, were relaxed in PBE0-D3(BJ), which also gave the harmonic vibrations. That used x2c-TZVPPall on C and H, and the energies' basis on other atoms.", "energies": "Single points on those structures, each with a search for lower electronic states, in x2c-TZVPPall (quadruple zeta from K on) with added diffuse functions, and with no counterpoise correction. Open shells are unrestricted, and so is a singlet where that lowers it. Each species has the spin that is lowest in ωB97M-V, which is the main method, and a saddle has the molecule's. ωB97M(2) is a double hybrid, which can fail badly for a partly filled d shell.", "CCSD(T)": "On restricted Hartree–Fock orbitals, in x2c-TZVPPall, plus MP2's change on going to x2c-QZVPPall with added diffuse functions. Hf to Hg instead have cc-pwCVTZ-PP and cc-pwCVQZ-PP, with core potentials. The valence is correlated, with any shells just under it. It isn't extrapolated to a complete basis.", "plane_waves": "Four functionals that are used on metals' surfaces are shown for comparison, and enter no rate. They are PAW single points on the same structures and spins, with 10 Å or more between periodic images, and cutoffs centred on 510 or 570 eV. RPBE has no dispersion, and optB88-vdW is close kin to rev-vdW-DF2, so their agreement shows little.", "thermal_terms": "An ideal gas of rigid rotors with unscaled harmonic vibrations, in one conformer. The entropy of modes under about 100 cm⁻¹ is damped by Grimme's formula. All the methods share these terms, and the spin–orbit shift.", "charges_and_bond_orders": "Intrinsic charges come from the DFT code's own form of intrinsic atomic orbitals, and bond orders are Wiberg–Mayer indices in similar orbitals.", "rates": "A channel with a saddle has transition-state theory's rate, with no tunnelling. One without is a rough ceiling, as no path was calculated: the equilibrium constant, times the rate at which its products would rejoin at every collision of hard spheres 5 Å across. That ceiling and kT/h cap every channel. A barrier to rejoining, a change of spin or the need to line up can make the real rate lower by powers of ten. Each is then slowed to 100 Pa of N2 by Lindemann and Hinshelwood's formula, with strong collisions and harmonic states. They're forward rates alone, and an error of 10 kJ/mol changes one 8-fold at 300 °C. The shared entropies' error can be tenfold too, and isn't in the spread."}, "check_against_measurements": "A check on 9 measured activation energies (of β-hydride elimination from alkyls of B, Al and Ga, and of the decay of SiH4, Si2H6 and GeH4) missed its marks, as only 5 gave a saddle in PBE0. With ωB97M-V added for such saddles, 9 of the same cases give one, and ωB97M-V is off by a mean of 10 kJ/mol (6.3%), and most on Si2H6, whose saddle lies under its products. Its changes between like molecules are 83% off, and too few are clear for a verdict. On 36 measured main-group bond enthalpies (nearly all to H, halogens or alkyls, and none of them to Ga or In), ωB97M-V is off by a mean of 10 kJ/mol (3.1%), and passes the marks that were set beforehand. Against 5 measured rates of silanes' and aluminium alkyls' eliminations at high pressure, the rates were off by a mean factor of 18.1 in ωB97M-V, 19.8 in PBE0-D3(BJ) and 86.0 in r²SCAN-D4. As free-energy barriers, in ωB97M-V, 8 differences between them of over 0.2 eV (0.68 on average) were 29% off, and 100% had the right sign. So ωB97M-V missed our pass mark (tenfold, with differences under 50% off and 85% right in sign). No transition metal's rate was checked, nor the slowing at low pressure.", "searched": {"starts_of_the_molecule": 56, "channels_ranked_by_the_learned_potential": 35, "saddles_sought": 6, "saddles_that_it_found": 5}, "channels": [{"reaction": "Al(CH3CH(CH2)CH3)2(MeCp) → AlH(CH3CH(CH2)CH3)(MeCp) + CH3C(CH2)CH3", "how": "H moves from C to Al through a ring of 4 atoms, and the bond between that Al and C breaks", "products_less_the_molecule": {"enthalpy_at_298_K_kJ_per_mol": {"ωB97M-V": 102.7, "PBE0-D3(BJ)": 108.6, "r²SCAN-D4": 100.5, "ωB97M(2)": 101.9, "CCSD(T)": 99.7}, "agreement": "They agree on its sign, and span 9 kJ/mol, or 9% of ωB97M-V's.", "the_same_in_plane_waves": {"rev-vdW-DF2": 89.4, "r²SCAN+rVV10": 102.0, "optB88-vdW": 91.5, "RPBE": 47.9}, "PBE0-D3(BJ)_entropy_at_298_K_and_1_bar_J_per_mol_K": 185}, "saddle": {"notes": "It's the lowest of 40 tries with the learned potential, refined in PBE0-D3(BJ). Only the potential's own saddle, which lies close by, was followed downhill to both sides.", "over_the_molecule": {"enthalpy_at_298_K_kJ_per_mol": {"ωB97M-V": 139.5, "PBE0-D3(BJ)": 130.6, "r²SCAN-D4": 117.2, "ωB97M(2)": 140.8, "CCSD(T)": 139.7}, "agreement": "They agree on its sign, and span 24 kJ/mol, or 17% of ωB97M-V's.", "the_same_in_plane_waves": {"rev-vdW-DF2": 109.4, "r²SCAN+rVV10": 117.7, "optB88-vdW": 107.4, "RPBE": 117.6}, "PBE0-D3(BJ)_entropy_at_298_K_and_1_bar_J_per_mol_K": -13}, "in_PBE0-D3(BJ)": {"imaginary_wavenumber_cm⁻¹": 583, "breaking": [{"bond": "C–H", "length_Å": 1.765, "PBE0_order": 0.23}, {"bond": "Al–C", "length_Å": 2.137, "PBE0_order": 0.43}], "forming": [{"bond": "Al–H", "length_Å": 1.673, "PBE0_order": 0.54}], "atoms_Å": "Al 0.000 0.000 0.000; C 1.619 -0.242 1.097; H 1.842 0.762 1.486; H 2.439 -0.466 0.405; C 1.651 -1.232 2.260; H 1.518 -2.238 1.850; C 2.998 -1.194 2.971; H 3.173 -0.208 3.412; H 3.816 -1.394 2.275; H 3.050 -1.933 3.775; C 0.521 -0.988 3.247; H -0.455 -1.100 2.768; H 0.580 0.024 3.660; H 0.566 -1.689 4.085; C -1.389 1.270 1.012; H -2.373 0.837 0.871; H -1.033 1.347 2.032; C -0.909 2.177 0.058; H 0.282 1.349 -0.949; C -1.766 2.522 -1.121; H -2.475 3.295 -0.804; H -1.179 2.911 -1.952; H -2.345 1.665 -1.463; C 0.078 3.224 0.477; H -0.484 4.051 0.925; H 0.769 2.846 1.228; H 0.646 3.609 -0.369; C 1.894 -3.464 -1.062; H 2.586 -3.178 -0.264; H 1.764 -4.547 -1.002; H 2.376 -3.236 -2.013; C 0.590 -2.753 -0.936; C -0.361 -2.948 0.099; H -0.259 -3.653 0.912; C -1.400 -2.047 -0.058; H -2.281 -1.963 0.561; C -1.113 -1.232 -1.210; H -1.844 -0.657 -1.764; C 0.128 -1.730 -1.750; H 0.620 -1.346 -2.633"}}, "forward_rate_at_300_°C": {"log10_per_s_in_100_Pa_of_N2": {"ωB97M-V": -0.1, "PBE0-D3(BJ)": 0.7, "r²SCAN-D4": 1.9, "ωB97M(2)": -0.3, "CCSD(T)": -0.2}, "in_ωB97M-V": {"at_high_pressure": {"log10_per_s": -0.1, "Arrhenius_energy_kJ_per_mol": 147, "log10_of_the_prefactor_per_s": 13.2}, "log10_of_the_share_of_10_Pa_of_this_reactant_that_this_step_alone_would_split_at_equilibrium": 0.0}}}, {"reaction": "Al(CH3CH(CH2)CH3)2(MeCp) → Al(CH3CH(CH2)CH3)(MeCp)(CH3) + CH3CHCH2", "how": "C moves from C to Al, in a form in which a ligand has partly or wholly let go of the metal", "products_less_the_molecule": {"enthalpy_at_298_K_kJ_per_mol": {"ωB97M-V": 82.3, "PBE0-D3(BJ)": 91.7, "r²SCAN-D4": 81.1, "ωB97M(2)": 84.0, "CCSD(T)": 80.3}, "agreement": "They agree on its sign, and span 11 kJ/mol, or 14% of ωB97M-V's.", "the_same_in_plane_waves": {"rev-vdW-DF2": 77.0, "r²SCAN+rVV10": 83.7, "optB88-vdW": 75.7, "RPBE": 36.8}, "PBE0-D3(BJ)_entropy_at_298_K_and_1_bar_J_per_mol_K": 192}, "saddle": {"notes": "It's the lowest of 40 tries with the learned potential, refined in PBE0-D3(BJ). Only the potential's own saddle, which lies close by, was followed downhill to both sides. At the saddle these bonds of the molecule are already open: Al–C (3.41 Å), Al–C (3.39 Å). So it may join an isomer of the molecule to a complex of the products. The opening's own barrier wasn't calculated, which makes the rate a ceiling for this route, and another molecule's saddle may be of another kind.", "over_the_molecule": {"enthalpy_at_298_K_kJ_per_mol": {"ωB97M-V": 179.7, "PBE0-D3(BJ)": 169.5, "r²SCAN-D4": 151.8, "ωB97M(2)": 181.4, "CCSD(T)": 177.4}, "agreement": "They agree on its sign, and span 30 kJ/mol, or 16% of ωB97M-V's.", "the_same_in_plane_waves": {"rev-vdW-DF2": 146.9, "r²SCAN+rVV10": 152.8, "optB88-vdW": 143.4, "RPBE": 147.4}, "PBE0-D3(BJ)_entropy_at_298_K_and_1_bar_J_per_mol_K": -14}, "in_PBE0-D3(BJ)": {"imaginary_wavenumber_cm⁻¹": 435, "breaking": [{"bond": "C–C", "length_Å": 2.147, "PBE0_order": 0.42}, {"bond": "Al–C", "length_Å": 2.026, "PBE0_order": 0.5}], "forming": [{"bond": "Al–C", "length_Å": 2.086, "PBE0_order": 0.44}], "atoms_Å": "Al 0.000 0.000 0.000; C 1.251 0.345 1.481; H 0.982 1.284 1.984; H 2.243 0.518 1.043; C 1.343 -0.769 2.525; H 1.626 -1.698 2.013; C 2.415 -0.479 3.568; H 2.173 0.435 4.117; H 3.390 -0.335 3.098; H 2.505 -1.292 4.294; C -0.001 -1.009 3.200; H -0.775 -1.286 2.479; H -0.340 -0.101 3.709; H 0.060 -1.805 3.945; C -1.874 0.708 0.301; H -2.616 -0.022 0.000; H -1.983 1.093 1.310; C -1.452 1.644 -0.696; H -1.817 1.459 -1.698; C -1.279 3.084 -0.331; H -0.735 3.187 0.609; H -0.769 3.661 -1.101; H -2.276 3.509 -0.182; C 0.545 1.402 -1.445; H 1.181 0.546 -1.752; H 0.159 1.797 -2.378; H 1.165 2.144 -0.945; C -0.115 -1.059 -4.500; H 0.338 -0.094 -4.747; H 0.296 -1.790 -5.201; H -1.187 -0.981 -4.690; C 0.154 -1.450 -3.086; C 1.447 -1.724 -2.536; H 2.376 -1.690 -3.090; C 1.320 -2.014 -1.200; H 2.116 -2.285 -0.520; C -0.074 -1.868 -0.835; H -0.526 -2.469 -0.048; C -0.768 -1.568 -2.076; H -1.838 -1.443 -2.176"}}, "ceiling_on_the_forward_rate_at_300_°C": {"log10_per_s_in_100_Pa_of_N2": {"ωB97M-V": -3.8, "PBE0-D3(BJ)": -2.9, "r²SCAN-D4": -1.3, "ωB97M(2)": -4.0, "CCSD(T)": -3.6}, "in_ωB97M-V": {"at_high_pressure": {"log10_per_s": -3.8, "Arrhenius_energy_kJ_per_mol": 188, "log10_of_the_prefactor_per_s": 13.3}, "log10_of_the_share_of_10_Pa_of_this_reactant_that_this_step_alone_would_split_at_equilibrium": 0.0}}}, {"reaction": "Al(CH3CH(CH2)CH3)2(MeCp) → Al(CH3CH(CH2)CH3)(MeCp) + CH3CH(CH2)CH3", "how": "a ligand leaves the metal", "products_less_the_molecule": {"enthalpy_at_298_K_kJ_per_mol": {"ωB97M-V": 320.6, "PBE0-D3(BJ)": 293.4, "r²SCAN-D4": 278.9, "ωB97M(2)": 315.0, "CCSD(T)": 308.9}, "agreement": "They agree on its sign, and span 42 kJ/mol, or 13% of ωB97M-V's.", "the_same_in_plane_waves": {"rev-vdW-DF2": 285.8, "r²SCAN+rVV10": 278.9, "optB88-vdW": 288.9, "RPBE": 235.6}, "PBE0-D3(BJ)_entropy_at_298_K_and_1_bar_J_per_mol_K": 206}, "ceiling_on_the_forward_rate_at_300_°C": {"log10_per_s_in_100_Pa_of_N2": {"ωB97M-V": -8.4, "PBE0-D3(BJ)": -5.9, "r²SCAN-D4": -4.6, "ωB97M(2)": -7.9, "CCSD(T)": -7.3}, "in_ωB97M-V": {"at_high_pressure": {"log10_per_s": -8.4, "Arrhenius_energy_kJ_per_mol": 323, "log10_of_the_prefactor_per_s": 21.0}, "log10_of_the_share_of_10_Pa_of_this_reactant_that_this_step_alone_would_split_at_equilibrium": -7.1}}}, {"reaction": "Al(CH3CH(CH2)CH3)2(MeCp) → Al(CH3CH(CH2)CH3)2 + MeCp", "how": "a ligand leaves the metal", "products_less_the_molecule": {"enthalpy_at_298_K_kJ_per_mol": {"ωB97M-V": 347.0, "PBE0-D3(BJ)": 322.4, "r²SCAN-D4": 313.5, "ωB97M(2)": 341.8, "CCSD(T)": 333.4}, "agreement": "They agree on its sign, and span 34 kJ/mol, or 10% of ωB97M-V's.", "the_same_in_plane_waves": {"rev-vdW-DF2": 307.8, "r²SCAN+rVV10": 316.7, "optB88-vdW": 305.6, "RPBE": 255.2}, "PBE0-D3(BJ)_entropy_at_298_K_and_1_bar_J_per_mol_K": 201}, "ceiling_on_the_forward_rate_at_300_°C": {"log10_per_s_in_100_Pa_of_N2": {"ωB97M-V": -11.2, "PBE0-D3(BJ)": -8.9, "r²SCAN-D4": -8.1, "ωB97M(2)": -10.7, "CCSD(T)": -9.9}, "in_ωB97M-V": {"at_high_pressure": {"log10_per_s": -11.2, "Arrhenius_energy_kJ_per_mol": 348, "log10_of_the_prefactor_per_s": 20.6}, "log10_of_the_share_of_10_Pa_of_this_reactant_that_this_step_alone_would_split_at_equilibrium": -8.4}}}, {"reaction": "Al(CH3CH(CH2)CH3)2(MeCp) → Al(CH3CH(CH2)CH3)(CH3CHCH2)(MeCp) + CH3", "how": "a covalent bond breaks", "products_less_the_molecule": {"enthalpy_at_298_K_kJ_per_mol": {"ωB97M-V": 338.1, "PBE0-D3(BJ)": 320.0, "r²SCAN-D4": 293.1, "ωB97M(2)": 343.8, "CCSD(T)": 335.4}, "agreement": "They agree on its sign, and span 51 kJ/mol, or 15% of ωB97M-V's.", "the_same_in_plane_waves": {"rev-vdW-DF2": 311.8, "r²SCAN+rVV10": 295.1, "optB88-vdW": 305.4, "RPBE": 277.1}, "PBE0-D3(BJ)_entropy_at_298_K_and_1_bar_J_per_mol_K": 171}, "ceiling_on_the_forward_rate_at_300_°C": {"log10_per_s_in_100_Pa_of_N2": {"ωB97M-V": -11.6, "PBE0-D3(BJ)": -10.0, "r²SCAN-D4": -7.5, "ωB97M(2)": -12.1, "CCSD(T)": -11.4}, "in_ωB97M-V": {"at_high_pressure": {"log10_per_s": -11.6, "Arrhenius_energy_kJ_per_mol": 342, "log10_of_the_prefactor_per_s": 19.5}, "log10_of_the_share_of_10_Pa_of_this_reactant_that_this_step_alone_would_split_at_equilibrium": -8.8}}}, {"reaction": "Al(CH3CH(CH2)CH3)2(MeCp) → Al(MeCp) + CH3CH(CH3)CH2CH2CH(CH3)CH3", "how": "an elimination", "products_less_the_molecule": {"enthalpy_at_298_K_kJ_per_mol": {"ωB97M-V": 32.5, "PBE0-D3(BJ)": 35.8, "r²SCAN-D4": 48.7, "ωB97M(2)": 24.3, "CCSD(T)": 28.9}, "agreement": "They agree on its sign, and span 24 kJ/mol, or 75% of ωB97M-V's.", "the_same_in_plane_waves": {"rev-vdW-DF2": 21.0, "r²SCAN+rVV10": 48.1, "optB88-vdW": 30.0, "RPBE": -11.0}, "PBE0-D3(BJ)_entropy_at_298_K_and_1_bar_J_per_mol_K": 165}, "saddle": "In 24 tries the learned potential found no saddle that joins these, which doesn't show that there is none. It has no rate."}], "these_channels_together": {"conditions": "10 Pa of the vapour in 100 Pa of N2. In ωB97M-V at 300 °C the fastest is Al(CH3CH(CH2)CH3)2(MeCp) → AlH(CH3CH(CH2)CH3)(MeCp) + CH3C(CH2)CH3, which has the rate of its saddle. It's for single molecules, with no oligomer counted.", "fastest_of_them_at_300_°C": "the same in every method", "log10_of_the_forward_rate_per_s": {"100 °C": {"ωB97M-V": -7.2, "PBE0-D3(BJ)": -6.0, "r²SCAN-D4": -4.1, "ωB97M(2)": -7.4, "CCSD(T)": -7.3}, "200 °C": {"ωB97M-V": -3.0, "PBE0-D3(BJ)": -2.0, "r²SCAN-D4": -0.5, "ωB97M(2)": -3.1, "CCSD(T)": -3.0}, "300 °C": {"ωB97M-V": -0.1, "PBE0-D3(BJ)": 0.7, "r²SCAN-D4": 1.9, "ωB97M(2)": -0.3, "CCSD(T)": -0.2}, "400 °C": {"ωB97M-V": 1.8, "PBE0-D3(BJ)": 2.5, "r²SCAN-D4": 3.6, "ωB97M(2)": 1.7, "CCSD(T)": 1.8}}, "spread_across_methods_in_powers_of_ten": {"100 °C": 3.3, "200 °C": 2.6, "300 °C": 2.2, "400 °C": 1.8}, "°C_at_which_the_forward_rate_reaches_0.01_per_s": {"ωB97M-V": 230, "PBE0-D3(BJ)": 200, "r²SCAN-D4": 155, "ωB97M(2)": 235, "CCSD(T)": 230}, "°C_at_which_Al(CH3CH(CH2)CH3)2(MeCp) → AlH(CH3CH(CH2)CH3)(MeCp) + CH3C(CH2)CH3_alone_would_split_1%_of_10_Pa_of_its_reactant_at_equilibrium": {"ωB97M-V": 30, "PBE0-D3(BJ)": 50, "r²SCAN-D4": "under 25", "ωB97M(2)": 30, "CCSD(T)": "under 25"}}, "species": [{"species": "Al(CH3CH(CH2)CH3)2(MeCp)", "spin_in_ωB97M-V": "singlet", "in_PBE0-D3(BJ)": {"ligands": [{"ligand": "CH3CH(CH2)CH3", "count": 2, "distances_Å": {"Al–C": [1.982]}, "summed_bond_order": 0.78, "intrinsic_charge_e": -0.37}, {"ligand": "MeCp", "count": 1, "distances_Å": {"Al–C": [2.257, 2.262, 2.264, 2.334, 2.356]}, "summed_bond_order": 1.03, "intrinsic_charge_e": -0.34}], "centre's_charge_e": {"intrinsic": 1.09, "Bader": 2.31}, "dipole_moment_D": 1.12, "highest_filled_level_eV": -5.86, "orbital_gap_eV": 5.55, "zero_point_energy_kJ_per_mol": 929.4, "entropy_at_298_K_J_per_mol_K": 586, "atoms_Å": "Al 0.000 0.000 0.000; C -0.416 -1.921 0.258; H -1.131 -2.205 -0.527; H 0.460 -2.560 0.100; C -1.027 -2.230 1.627; H -1.907 -1.591 1.767; C -0.048 -1.909 2.748; H 0.856 -2.517 2.653; H 0.258 -0.857 2.728; H -0.480 -2.105 3.732; C -1.491 -3.678 1.729; H -2.221 -3.910 0.951; H -0.644 -4.359 1.602; H -1.950 -3.890 2.699; C -1.571 1.086 0.538; H -1.664 1.041 1.632; H -1.425 2.147 0.300; C -2.882 0.612 -0.095; H -3.034 -0.442 0.170; C -4.082 1.392 0.426; H -4.158 1.315 1.512; H -3.984 2.453 0.176; H -5.020 1.032 -0.006; C -2.814 0.693 -1.614; H -2.621 1.722 -1.935; H -2.012 0.067 -2.018; H -3.748 0.368 -2.079; C 3.094 -1.416 0.393; H 2.841 -1.549 1.446; H 4.169 -1.226 0.335; H 2.895 -2.355 -0.122; C 2.328 -0.293 -0.217; C 1.768 -0.260 -1.501; H 1.781 -1.074 -2.210; C 1.128 0.998 -1.690; H 0.607 1.320 -2.579; C 1.325 1.758 -0.523; H 0.930 2.742 -0.332; C 2.009 0.943 0.412; H 2.304 1.235 1.409"}}, {"species": "Al(CH3CH(CH2)CH3)(MeCp)", "spin_in_ωB97M-V": "doublet", "in_PBE0-D3(BJ)": {"ligands": [{"ligand": "CH3CH(CH2)CH3", "count": 1, "distances_Å": {"Al–C": [2.014]}, "summed_bond_order": 0.83, "intrinsic_charge_e": -0.33}, {"ligand": "MeCp", "count": 1, "distances_Å": {"Al–C": [2.243, 2.256, 2.287, 2.338, 2.411]}, "summed_bond_order": 1.12, "intrinsic_charge_e": -0.34}], "centre's_charge_e": {"intrinsic": 0.67, "Bader": 1.53}, "atoms_Å": "Al 0.000 0.000 0.000; C 1.880 0.696 0.199; H 2.526 -0.156 0.439; H 1.854 1.324 1.100; C 2.455 1.472 -0.981; H 1.762 2.284 -1.236; C 2.601 0.579 -2.205; H 3.282 -0.250 -1.992; H 1.642 0.144 -2.504; H 3.001 1.128 -3.059; C 3.795 2.111 -0.631; H 4.197 2.686 -1.470; H 3.700 2.782 0.226; H 4.528 1.342 -0.370; C -3.245 -1.091 0.293; H -2.641 -1.833 0.826; H -4.012 -0.733 0.981; H -3.743 -1.602 -0.531; C -2.402 0.031 -0.205; C -1.914 1.119 0.563; H -2.170 1.326 1.592; C -1.103 1.935 -0.269; H -0.600 2.842 0.028; C -1.019 1.312 -1.527; H -0.461 1.669 -2.379; C -1.808 0.129 -1.477; H -1.942 -0.572 -2.287"}}, {"species": "CH3CH(CH2)CH3", "spin_in_ωB97M-V": "doublet", "in_PBE0-D3(BJ)": {"bond_lengths_Å": {"C–H": [1.08, 1.09, 1.1], "C–C": [1.48, 1.52]}, "atoms_Å": "C 0.000 0.000 0.000; H -0.539 0.512 0.787; H -0.554 -0.681 -0.634; C 1.479 0.079 -0.081; H 1.898 -0.704 0.575; C 1.981 -0.205 -1.493; H 1.623 0.559 -2.188; H 3.072 -0.210 -1.528; H 1.628 -1.175 -1.850; C 1.999 1.418 0.432; H 3.091 1.441 0.431; H 1.659 1.609 1.452; H 1.643 2.235 -0.199"}}, {"species": "Al(CH3CH(CH2)CH3)2", "spin_in_ωB97M-V": "doublet", "in_PBE0-D3(BJ)": {"ligands": [{"ligand": "CH3CH(CH2)CH3", "count": 2, "distances_Å": {"Al–C": [1.987]}, "summed_bond_order": 0.85, "intrinsic_charge_e": -0.34}], "centre's_charge_e": {"intrinsic": 0.68, "Bader": 1.47}, "atoms_Å": "Al 0.000 0.000 0.000; C 0.027 -1.916 0.523; H -0.568 -2.449 -0.232; H 1.051 -2.286 0.378; C -0.451 -2.282 1.929; H -1.498 -1.976 2.030; C 0.354 -1.542 2.989; H 1.415 -1.797 2.911; H 0.263 -0.457 2.880; H 0.025 -1.798 3.998; C -0.388 -3.786 2.166; H -0.984 -4.326 1.428; H 0.643 -4.142 2.085; H -0.757 -4.052 3.161; C -1.167 1.348 0.876; H -0.529 1.899 1.582; H -1.449 2.093 0.119; C -2.425 0.839 1.582; H -2.120 0.159 2.385; C -3.206 1.981 2.220; H -2.587 2.532 2.932; H -3.542 2.688 1.456; H -4.089 1.616 2.751; C -3.312 0.059 0.622; H -3.619 0.691 -0.216; H -2.792 -0.812 0.210; H -4.217 -0.304 1.113"}}, {"species": "MeCp", "spin_in_ωB97M-V": "doublet", "in_PBE0-D3(BJ)": {"bond_lengths_Å": {"C–H": [1.08, 1.09], "C–C": [1.35, 1.38, 1.41, 1.45, 1.46, 1.48]}, "atoms_Å": "C 0.000 0.000 0.000; H 0.446 0.921 -0.373; H -1.075 0.029 -0.204; H 0.399 -0.838 -0.580; C 0.255 -0.192 1.443; C 0.974 0.672 2.300; H 1.438 1.600 2.006; C 0.967 0.113 3.557; H 1.430 0.522 4.445; C 0.223 -1.146 3.503; H 0.053 -1.803 4.343; C -0.203 -1.323 2.229; H -0.781 -2.150 1.843"}}, {"species": "Al(CH3CH(CH2)CH3)(CH3CHCH2)(MeCp)", "spin_in_ωB97M-V": "doublet", "in_PBE0-D3(BJ)": {"ligands": [{"ligand": "CH3CH(CH2)CH3", "count": 1, "distances_Å": {"Al–C": [1.963]}, "summed_bond_order": 0.84, "intrinsic_charge_e": -0.33}, {"ligand": "CH3CHCH2", "count": 1, "distances_Å": {"Al–C": [2.072, 2.182]}, "summed_bond_order": 0.91, "intrinsic_charge_e": -0.32}, {"ligand": "MeCp", "count": 1, "distances_Å": {"Al–C": [2.134, 2.154]}, "summed_bond_order": 0.67, "intrinsic_charge_e": -0.4}], "centre's_charge_e": {"intrinsic": 1.06, "Bader": 2.27}, "atoms_Å": "Al 0.000 0.000 0.000; C 0.970 0.773 1.521; H 1.285 -0.093 2.122; H 0.265 1.322 2.155; C 2.196 1.645 1.245; H 1.867 2.526 0.684; C 2.832 2.132 2.541; H 3.187 1.286 3.137; H 2.112 2.685 3.149; H 3.686 2.788 2.349; C 3.221 0.914 0.391; H 3.564 0.005 0.894; H 2.799 0.618 -0.574; H 4.097 1.536 0.196; C -0.337 -2.033 0.222; H -0.220 -2.284 1.272; H -1.251 -2.394 -0.237; C 0.838 -1.924 -0.600; H 1.804 -1.955 -0.103; C 0.822 -2.289 -2.049; H 0.983 -3.367 -2.180; H 1.599 -1.773 -2.616; H -0.142 -2.059 -2.510; C -0.605 3.950 0.349; H -1.551 4.467 0.521; H -0.170 3.731 1.329; H 0.067 4.642 -0.159; C -0.804 2.709 -0.454; C -1.845 1.781 -0.291; H -2.662 1.865 0.413; C -1.641 0.694 -1.174; H -2.335 -0.107 -1.380; C -0.417 0.954 -1.886; H -0.049 0.394 -2.732; C 0.065 2.206 -1.428; H 0.986 2.671 -1.750"}}, {"species": "CH3", "spin_in_ωB97M-V": "doublet", "in_PBE0-D3(BJ)": {"bond_lengths_Å": {"C–H": [1.08]}, "atoms_Å": "C 0.000 0.000 0.000; H 0.208 0.568 0.894; H -0.318 -1.029 0.076; H 0.110 0.460 -0.970"}}, {"species": "AlH(CH3CH(CH2)CH3)(MeCp)", "spin_in_ωB97M-V": "singlet", "in_PBE0-D3(BJ)": {"ligands": [{"ligand": "CH3CH(CH2)CH3", "count": 1, "distances_Å": {"Al–C": [1.971]}, "summed_bond_order": 0.81, "intrinsic_charge_e": -0.36}, {"ligand": "MeCp", "count": 1, "distances_Å": {"Al–C": [2.241, 2.241, 2.251, 2.331, 2.333]}, "summed_bond_order": 1.04, "intrinsic_charge_e": -0.34}, {"ligand": "H", "count": 1, "distances_Å": {"Al–H": [1.606]}, "summed_bond_order": 0.85, "intrinsic_charge_e": -0.26}], "centre's_charge_e": {"intrinsic": 0.96, "Bader": 2.29}, "atoms_Å": "Al 0.000 0.000 0.000; C 1.282 1.466 0.306; H 1.810 1.266 1.249; H 2.058 1.483 -0.469; C 0.592 2.827 0.379; H -0.195 2.773 1.141; C 1.555 3.937 0.781; H 1.049 4.903 0.858; H 2.021 3.722 1.745; H 2.355 4.036 0.041; C -0.080 3.157 -0.947; H -0.837 2.410 -1.210; H 0.658 3.181 -1.755; H -0.578 4.128 -0.919; C -2.166 -2.384 -0.467; H -2.373 -3.378 -0.874; H -2.870 -1.684 -0.919; H -2.366 -2.412 0.605; C -0.760 -1.985 -0.742; C -0.300 -1.231 -1.848; H -0.916 -0.880 -2.664; C 1.112 -1.085 -1.741; H 1.741 -0.532 -2.421; C 1.517 -1.683 -0.547; H 2.517 -1.681 -0.140; C 0.359 -2.211 0.095; H 0.338 -2.743 1.035; H -1.422 0.324 0.673"}}, {"species": "CH3C(CH2)CH3", "spin_in_ωB97M-V": "singlet", "in_PBE0-D3(BJ)": {"bond_lengths_Å": {"C–H": [1.08, 1.09], "C–C": [1.33, 1.5]}, "atoms_Å": "C 0.000 0.000 0.000; H -0.482 0.463 -0.853; H 0.556 0.648 0.667; C -0.087 -1.308 0.218; C 0.572 -1.965 1.389; H 1.279 -2.731 1.056; H -0.168 -2.475 2.014; H 1.108 -1.246 2.008; C -0.849 -2.218 -0.691; H -1.301 -1.676 -1.521; H -1.642 -2.738 -0.144; H -0.194 -2.993 -1.101"}}, {"species": "Al(CH3CH(CH2)CH3)(MeCp)(CH3)", "spin_in_ωB97M-V": "singlet", "in_PBE0-D3(BJ)": {"ligands": [{"ligand": "CH3CH(CH2)CH3", "count": 1, "distances_Å": {"Al–C": [1.984]}, "summed_bond_order": 0.78, "intrinsic_charge_e": -0.37}, {"ligand": "CH3", "count": 1, "distances_Å": {"Al–C": [1.971]}, "summed_bond_order": 0.79, "intrinsic_charge_e": -0.4}, {"ligand": "MeCp", "count": 1, "distances_Å": {"Al–C": [2.261, 2.264, 2.265, 2.33, 2.364]}, "summed_bond_order": 1.03, "intrinsic_charge_e": -0.36}], "centre's_charge_e": {"intrinsic": 1.13, "Bader": 2.32}, "atoms_Å": "Al 0.000 0.000 0.000; C -0.816 -1.771 -0.364; H -0.026 -2.512 -0.176; H -1.605 -1.991 0.364; C -1.356 -1.987 -1.778; H -2.169 -1.271 -1.950; C -1.936 -3.385 -1.959; H -2.727 -3.578 -1.231; H -1.159 -4.141 -1.812; H -2.354 -3.524 -2.960; C -0.282 -1.718 -2.822; H 0.087 -0.688 -2.766; H -0.654 -1.877 -3.837; H 0.574 -2.381 -2.672; C 1.939 -0.189 0.300; H 2.381 -0.769 -0.518; H 2.494 0.748 0.385; H 2.121 -0.767 1.213; C -3.381 0.319 0.491; H -3.608 -0.382 -0.313; H -3.339 -0.241 1.426; H -4.218 1.019 0.565; C -2.106 1.047 0.237; C -1.570 1.393 -1.013; H -2.006 1.155 -1.971; C -0.343 2.087 -0.808; H 0.302 2.478 -1.580; C -0.131 2.182 0.578; H 0.733 2.610 1.060; C -1.187 1.492 1.224; H -1.310 1.378 2.292"}}, {"species": "CH3CHCH2", "spin_in_ωB97M-V": "singlet", "in_PBE0-D3(BJ)": {"bond_lengths_Å": {"C–H": [1.08, 1.09], "C–C": [1.32, 1.49]}, "atoms_Å": "C 0.000 0.000 0.000; H 0.525 0.502 0.806; H -0.525 0.626 -0.711; C 0.003 -1.321 -0.107; H -0.538 -1.779 -0.932; C 0.697 -2.253 0.824; H 1.432 -2.864 0.292; H 1.212 -1.713 1.619; H -0.012 -2.948 1.284"}}, {"species": "Al(MeCp)", "spin_in_ωB97M-V": "singlet", "in_PBE0-D3(BJ)": {"ligands": [{"ligand": "MeCp", "count": 1, "distances_Å": {"Al–C": [2.328, 2.328, 2.331, 2.331, 2.351]}, "summed_bond_order": 1.25, "intrinsic_charge_e": -0.29}], "centre's_charge_e": {"intrinsic": 0.29, "Bader": 0.79}, "atoms_Å": "Al 0.000 0.000 0.000; C -1.715 -1.716 2.394; H -1.878 -2.562 1.726; H -0.804 -1.905 2.964; H -2.547 -1.690 3.103; C -1.629 -0.432 1.639; C -2.288 -0.125 0.427; H -2.911 -0.804 -0.136; C -1.987 1.210 0.075; H -2.331 1.727 -0.809; C -1.132 1.735 1.063; H -0.702 2.725 1.073; C -0.907 0.721 2.022; H -0.284 0.806 2.900"}}, {"species": "CH3CH(CH3)CH2CH2CH(CH3)CH3", "spin_in_ωB97M-V": "singlet", "in_PBE0-D3(BJ)": {"bond_lengths_Å": {"C–H": [1.09, 1.1], "C–C": [1.52, 1.53]}, "atoms_Å": "C 0.000 0.000 0.000; H -0.055 -0.863 0.671; H 0.755 -0.214 -0.757; H -0.963 0.086 -0.508; C 0.318 1.265 0.784; H 0.407 2.093 0.069; C -0.813 1.594 1.746; H -0.942 0.790 2.478; H -1.762 1.716 1.219; H -0.613 2.515 2.297; C 1.642 1.159 1.534; H 1.781 2.072 2.126; H 1.565 0.339 2.257; C 2.859 0.962 0.646; H 2.825 -0.025 0.172; H 2.822 1.692 -0.171; C 4.199 1.105 1.363; H 4.222 2.099 1.827; C 5.345 1.024 0.366; H 6.311 1.167 0.857; H 5.364 0.044 -0.120; H 5.248 1.780 -0.415; C 4.374 0.068 2.462; H 4.313 -0.944 2.049; H 3.611 0.158 3.237; H 5.349 0.170 2.944"}}], "relaxed_again_in_plane_waves": {"method": "From the same search, relaxed in rev-vdW-DF2 with the spin held, and with vibrations by finite differences. Its entropy is harmonic, at 1 bar, with softer modes raised to 50 cm⁻¹.", "species": [{"species": "Al(CH3CH(CH2)CH3)2(MeCp)", "in_rev-vdW-DF2": {"spin": "singlet", "entropy_at_298_K_J_per_mol_K": 618, "wavenumbers_cm⁻¹_(imaginary_as_negative)": "5 34 41 48 54 54 79 92 98 145 184 212 218 237 238 248 264 278 298 323 325 366 373 398 411 428 595 597 611 624 632 663 670 764 786 799 801 816 849 864 896 896 926 928 929 936 936 964 988 991 1016 1019 1036 1044 1046 1059 1142 1147 1154 1157 1184 1190 1218 1227 1299 1302 1307 1311 1340 1345 1346 1364 1365 1367 1374 1388 1391 1392 1429 1430 1434 1440 1440 1448 1450 1452 1452 1453 1493 2884 2889 2891 2896 2914 2914 2923 2924 2930 2938 2947 2971 2972 2984 2985 2989 2994 2996 2999 3000 3017 3120 3123 3136 3152"}}]}, "run_times": ["search over shapes, conformers and spins, with the learned potential OrbMol-v2, 7 runs (26 to 40 atoms): 85 to 400 s each on 16 vCPUs (AMD EPYC, Intel Xeon).", "rev-vdW-DF2 relaxations and vibrations in plane waves, in the DFT code (40 atoms): 2,964 s on 16 vCPUs (AMD EPYC).", "single points in four functionals in plane waves, in the DFT code, 10 runs (26 to 40 atoms): 110 to 309 s each on 16 vCPUs (AMD EPYC).", "PBE0-D3(BJ) relaxations and vibrations, in the DFT code, 5 runs (27 to 40 atoms): 214 to 804 s each on 16 vCPUs (AMD EPYC).", "single points in four functionals, with PBE0's charges and bond orders, in the DFT code, 7 runs (27 to 40 atoms): 91 to 301 s each on 16 vCPUs (AMD EPYC).", "survey of the ways to fall apart, with the learned potential OrbMol-v2 (40 atoms): 117 s on 16 vCPUs (Intel Xeon).", "CCSD(T) in a triple-zeta basis, and MP2 in a quadruple-zeta one, in the DFT code, 6 runs (27 to 40 atoms): 28 to 502 s each on one H200.", "search over shapes, conformers and spins, with the learned potential OrbMol-v2, 6 runs (4 to 14 atoms): 16 to 40 s each on 4 vCPUs (AMD EPYC, Intel Xeon).", "PBE0-D3(BJ) relaxations and vibrations, in the DFT code, 6 runs (4 to 14 atoms): 8 to 148 s each on 4 vCPUs (AMD EPYC).", "single points in four functionals, with PBE0's charges and bond orders, in the DFT code, 6 runs (4 to 14 atoms): 8 to 125 s each on 4 vCPUs (AMD EPYC).", "CCSD(T) in a triple-zeta basis, and MP2 in a quadruple-zeta one, in the DFT code, 3 runs (9 to 13 atoms): 7 to 86 s each on 8 vCPUs (AMD EPYC).", "single points in four functionals in plane waves, in the DFT code, 6 runs (4 to 14 atoms): 65 to 171 s each on 8 vCPUs (AMD EPYC).", "PBE0-D3(BJ) relaxations and vibrations, in the DFT code, 2 runs (26 to 27 atoms): 87 to 460 s each on 8 vCPUs (AMD EPYC).", "single points in four functionals, with PBE0's charges and bond orders, in the DFT code, 2 runs (26 to 27 atoms): 68 to 233 s each on 8 vCPUs (AMD EPYC).", "CCSD(T) in a triple-zeta basis, and MP2 in a quadruple-zeta one, in the DFT code, 2 runs (27 to 40 atoms): 57 to 126 s each on one H100.", "single points in four functionals in plane waves, in the DFT code, in which at least one calculation stopped for want of memory, 2 runs (26 to 27 atoms): 64 to 107 s each on 8 vCPUs (AMD EPYC).", "CCSD(T) in a triple-zeta basis, and MP2 in a quadruple-zeta one, in the DFT code, 2 runs (13 to 14 atoms): 81 to 173 s each on 16 vCPUs (AMD EPYC).", "CCSD(T) in a triple-zeta basis, and MP2 in a quadruple-zeta one, in the DFT code (4 atoms): 4 s on 4 vCPUs (AMD EPYC).", "search for a saddle point, with the learned potential OrbMol-v2, 6 runs (40 atoms): 525 to 2,169 s each on 16 vCPUs (AMD EPYC, Intel Xeon).", "PBE0-D3(BJ) saddle search and vibrations, in the DFT code, 2 runs (40 atoms): 279 to 328 s each on 16 vCPUs (AMD EPYC).", "CCSD(T) in a triple-zeta basis, and MP2 in a quadruple-zeta one, in the DFT code (26 atoms): 231 s on 32 vCPUs (AMD EPYC)."]}